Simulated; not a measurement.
{"formula": "YZr2Co9", "space_group": "R3m", "property": "magnetic ground state among collinear orders", "method": {"name": "r²SCAN", "program": "dft", "known_error": "On metals of V to Ni other than oxides and halides in our tests, it told rightly whether a magnet has a net moment or is an antiferromagnet in 82 of 96, made strong magnets' net moments 14% too large on average, and gave moments to 13 of 22 that have no magnetic order. Its competing phases and elements may have used any of our builds. Put on one zero, their energies agreed within 0.13 meV per atom in nine of ten, but about one magnetic run in fifty ended in another state."}, "notes": ["The moments are spins alone, and a site's is that within a sphere whose radius is about 0.4 of its atom's shortest bond.", "A label such as Zr1 counts that element's sites, in the structure's order.", "Moments that are too large can reverse the polarisation's sign, as they do in iron.", "r²SCAN puts the magnetic metals Cr, Fe and Co too low in energy beside many of their compounds, so one that has been made can seem unstable, most of all where that element is among its competing phases.", "In our tests r²SCAN made most magnetic metals' net moments too large, a few by over half. A weak moment can be several times too large, and even a large one may not be real."], "caution": "Some of these results are doubtful; see the notes after them.", "values": {"magnetic_order": "ferromagnetic", "kind_of_order_is_decided_in_this_method": true, "net_moment_μB_per_formula_unit": 11.35, "magnetisation_T": 0.8, "site_moments_μB": {"Y": -0.26, "Zr1": -0.44, "Zr2": -0.43, "Co1": 1.69, "Co2": 1.53, "Co3": 1.7, "Co4": 1.57, "Co5": 1.65}, "spin_polarisation_at_fermi_level_percent": -52, "list_of_orders": [{"order": "parallel spins", "energy_meV_per_magnetic_atom": 0}, {"order": "spins opposed in none of the Co1–Co5 pairs at 2.37 Å, none of the Co3–Co4 pairs at 2.38 Å, none of the Co3–Co5 pairs at 2.46 Å, all of the Co2–Co4 pairs at 2.47 Å and none of the Co2–Co5 pairs at 2.48 Å", "energy_meV_per_magnetic_atom": 27}, {"order": "spins opposed in none of the Co1–Co5 pairs at 2.37 Å, none of the Co3–Co4 pairs at 2.38 Å, none of the Co3–Co5 pairs at 2.46 Å, none of the Co2–Co4 pairs at 2.47 Å and all of the Co2–Co5 pairs at 2.48 Å", "energy_meV_per_magnetic_atom": 37}, {"order": "spins opposed in all of the Co1–Co5 pairs at 2.37 Å, none of the Co3–Co4 pairs at 2.38 Å, all of the Co3–Co5 pairs at 2.46 Å, none of the Co2–Co4 pairs at 2.47 Å and none of the Co2–Co5 pairs at 2.48 Å", "energy_meV_per_magnetic_atom": 55}]}, "structure": {"cell": {"a": 4.867, "c": 24.101}, "sites": [["Y", "3a", 0, 0, 0], ["Zr", "3a", 0, 0, 0.1419], ["Zr", "3a", 0, 0, 0.2795], ["Co", "3a", 0, 0, 0.4719], ["Co", "3a", 0, 0, 0.6417], ["Co", "3a", 0, 0, 0.8113], ["Co", "9b", 0.1635, 0.8365, 0.5568], ["Co", "9b", 0.1692, 0.8308, 0.3936]], "relaxed_in": "r²SCAN", "starting_structure": "a calculated one from the Materials Project"}, "ground_state": {"method": "r²SCAN", "program": "dft", "energy_above_hull_meV_per_atom": 79}, "notes_on_the_results": {"notes": ["By their coarse meshes of k-points, the list's energies can be several meV off.", "The polarisation is averaged over about 0.1 eV, and is negative since it favours the minority spin.", "Another structure of this formula, one from Alexandria in space group R-3m, lies 44 meV per atom below the crystal.", "The opposed moments on Y and Zr are too small to count in the order's name, and over 0.5 μB they would make it ferrimagnetic.", "This is the lowest state found from 35 collinear starts. The list's distances and energies, per Co, are from rougher runs with fewer k-points, on the structure relaxed from parallel spins. With the two compared states relaxed and with the full k-points, the best other state lies 20 meV per Co higher. The list leaves out further states, from +38 up.", "The best other state, which lay at +27 meV per Co in the rougher runs, has relaxed into a structure that differs from the ground state's by a strain of up to 2.0% and shifts of up to 0.13 Å. A start with parallel spins that is relaxed from there reaches no clearly lower form."]}}